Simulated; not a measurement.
{"material": "amorphous P₁₀Te₉₀", "nominal_atomic_percent": {"P": 10.0, "Te": 90.0}, "how_its_cells_were_made": "A learned potential (a NEP) cooled 6 melts of about 100 atoms (starting temperature 1200 K) at 0.7 to 2.1 K/ps, under 0.3 GPa, and another, PET-MAD, annealed them. VASP, in r²SCAN+rVV10 without spin, then relaxed each glass's atoms and volume at 0 K. The melts were cooled under a load, which was chosen to bring six trial glasses near their measured densities. So fast a quench leaves more disorder than a real glass has, and the composition may really crystallise or unmix.", "cells": 6, "density": {"method": "The volume that VASP's r²SCAN+rVV10 gave after the learned potential's quench.", "known_error": "It was about 4% under the measured density in 32 chalcogenide glasses and films.", "g_per_cm3": 5.58}, "thermal_conductivity": {"method": "Calculated by the harmonic theory of Allen and Feldman, in r²SCAN+rVV10 without spin, by our plane-wave PAW DFT code. That relaxed each cell's atoms again at its volume, to 0.003 eV/Å, and found its force constants by perturbation theory, at 300 eV and Γ. They were interpolated to 4×4×4 wavevectors, with the long-ranged forces of the Born charges. Those forces are left out in cells 1, 2, 3, 5 and 6, where the filled and empty levels at that k-point, which may be a defect's, lie within 0.5 eV, and the levels there are smeared by 0.05 eV. A mode's diffusivity sums its couplings to the others by the heat flux, and we gave that sum's delta function a Gaussian's standard deviation of 0.26 to 0.27 meV, which is four spacings of the lower half of the modes. The modes have Bose–Einstein statistics, and the structure is frozen at every temperature. Anharmonicity, the long free paths of sound waves, any electrons' heat and a film's interfaces are left out.", "known_error": "It usually reads low, and it failed its check on changes. For about 35 chalcogenide glasses and films at room temperature, it gave a median of about 0.75 of the measured value, and 0.6 to 1.15 for eight in ten. Most bulk selenides read about 0.7, as did Ge₂Sb₂Te₅, the best-measured film, while one laboratory's films and two Te-rich glasses mostly read high. It followed the changes among bulk Ge–Ga–Se glasses, but among like tellurides it did worse than assuming none. Other temperatures are unchecked, and many such glasses soften or crystallise below 600 K.", "numerical_tests": "In tests on about ten chalcogenide cells, another k-point moved the value at 300 K by up to 4%, and the recommended 500 eV by about 1% at most. Leaving out the Born charges' forces lowered it by 2 to 6%. VASP's force constants, with our own sum, gave 7% more in one cell. Twice the atoms moved GeSe₂'s by −1 ± 3%.", "cautions": ["Some of these results are doubtful; see the notes after them."], "at_300_k_w_per_m_k": 0.15, "its_standard_error_over_the_cells": 0.004, "by_cell_at_300_k_w_per_m_k": {"1": 0.145, "2": 0.138, "3": 0.152, "4": 0.166, "5": 0.155, "6": 0.141}, "thermal_diffusivity_at_300_k_mm2_per_s": 0.131, "by_temperature_w_per_m_k": {"100 K": 0.142, "150 K": 0.146, "200 K": 0.148, "250 K": 0.149, "300 K": 0.15, "400 K": 0.15, "500 K": 0.15, "600 K": 0.15}, "notes_on_the_results": {"cautions": ["In cells 1, 3, 5 and 6, some interpolated modes away from Γ are imaginary, and are left out.", "In cell 3, halving or doubling the Gaussian changes the value at 100 K by 11%."]}}, "minimum_thermal_conductivity": {"method": "Cahill and Pohl's formula, for comparison, with the speeds of sound from Voigt's averages of VASP's r²SCAN+rVV10 elastic constants. For those a learned potential proposed how the ions follow a strain.", "known_error": "It reads high. For about 35 chalcogenides, the value at 300 K was a median 1.3 times the measured one, and 1.1 to 2.1 for eight in ten. Such cells' Young's moduli average about 14% under the measured ones, so the speeds are probably a little low.", "longitudinal_and_transverse_speeds_km_per_s": [2.21, 1.18], "at_300_k_w_per_m_k": 0.23, "at_high_temperature_w_per_m_k": 0.24}, "thermodynamics": {"method": "Our harmonic sums over the same r²SCAN+rVV10 modes of our DFT code, at constant volume.", "known_error": "They weren't checked against measurements. They leave out anharmonicity, expansion, the glass transition and the configurational entropy.", "heat_capacity_j_per_g_k": {"100 K": 0.173, "150 K": 0.19, "200 K": 0.198, "250 K": 0.202, "300 K": 0.205, "400 K": 0.208, "500 K": 0.209, "600 K": 0.21}, "vibrational_entropy_at_300_k_j_per_k_and_mole_of_atoms": 49.7, "zero_point_energy_mev_per_atom": 19.0}, "vibrations": {"method": "Our sums over the same harmonic r²SCAN+rVV10 modes and Allen–Feldman diffusivities of our DFT code, with the cells pooled. A participation ratio is 1 where all atoms share a mode's energy equally.", "known_error": "They weren't checked against measurements. In four cells of various glasses, VASP's wavenumbers agreed within about 5 cm⁻¹ (root mean square). So small a cell describes the lowest band poorly, and overstates a localised mode's participation ratio.", "columns": ["per cent of the modes", "their mean diffusivity in mm²/s", "per cent of the conductivity at 300 K", "their mean participation ratio at Γ", "per cent of the infrared intensity at Γ, by the Born charges of cell 4"], "by_wavenumber_per_cm": {"0 to 50": [25.9, 0.278, 56.7, 0.47, 14.0], "50 to 100": [34.7, 0.125, 33.8, 0.38, 40.7], "100 to 150": [20.8, 0.048, 7.6, 0.2, 28.8], "150 to 200": [11.2, 0.022, 1.8, 0.14, 7.2], "200 to 250": [0.8, 0.001, 0.0, 0.04, 1.3], "250 to 300": [2.1, 0.001, 0.0, 0.04, 4.9], "300 to 350": [1.4, 0.002, 0.0, 0.04, 1.0], "350 to 400": [1.4, 0.0, 0.0, 0.04, 0.5], "400 to 450": [1.7, 0.0, 0.0, 0.04, 1.7]}}, "notes_on_the_results": {"remarks": ["2 of the 6 melts showed Bragg peaks at first, and ended amorphous only when cooled again, faster."]}, "run_times": ["r²SCAN+rVV10 relaxation, perturbation theory and Allen–Feldman sums in our DFT code, 5 runs (100 atoms): 2,737 to 3,643 s each on 16 vCPUs (AMD EPYC).", "r²SCAN+rVV10 relaxation, perturbation theory with a field and Allen–Feldman sums in our DFT code (100 atoms): 3,515 s on 16 vCPUs (AMD EPYC)."]}